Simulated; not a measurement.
{"formula": "NaAg2SnF8", "space_group": "P2/m", "property": "refractive index and optical absorption", "method": {"name": "r²SCAN+rVV10 by independent particles, moved to HSE06's gap, without excitons, local fields, phonons or spin–orbit coupling", "program": "dft", "known_error": "We have no test on magnets, and in our tests on 54 other crystals with direct gaps over 1.2 eV, it missed the refractive index measured below the gap by 3% on average."}, "notes": ["The onsets share the error of HSE06's gap. We have no test on such magnets, and in our tests on 44 magnetic insulators of 3d metals HSE06 missed the measured gap by 0.7 eV on average.", "The remaining notes are on the crystal's structure and ground state.", "r²SCAN+rVV10 can choose the wrong magnetic order, or give one to a crystal that really has none."], "caution": "Some of these results are doubtful; see the notes after them.", "structure": {"cell": {"a": 4.796, "b": 7.002, "c": 5.258, "beta": 96.38}, "sites": [["Na", "1a", 0, 0, 0], ["Ag", "2l", 0.5, 0.2464, 0.5], ["Sn", "1b", 0, 0.5, 0], ["F", "2m", 0.3851, 0, 0.2637], ["F", "2n", 0.364, 0.5, 0.2301], ["F", "4o", 0.1212, 0.2929, 0.7858]], "relaxed_in": "r²SCAN+rVV10", "starting_structure": "a calculated one from the Alexandria database"}, "values": {"refractive_index_at_long_wavelengths": 1.91, "electronic_permittivity": 3.88, "refractive_index_at_589_nm": 1.17, "refractive_index_at_589_nm_by_polarisation": {"along b": 0.47, "at 16° from a": 1.5, "at 23° from c": 1.56}, "birefringence_at_long_wavelengths": 1.065, "birefringence_at_589_nm": 1.091, "abbe_number": null, "onset_of_direct_absorption_at_1_per_μm_eV": 1.22, "onset_above_band_gap_eV": 0.03, "onset_of_direct_absorption_at_10_per_μm_eV": 1.22, "direct_absorption_at_589_nm_per_μm": 1.2, "efficiency_of_an_ideal_solar_cell_0.5_μm_thick_by_direct_absorption_percent": 16.6}, "ground_state": {"method": "r²SCAN+rVV10", "program": "dft", "energy_above_hull_meV_per_atom": 51, "magnetic_order": "antiferromagnetic"}, "notes_on_the_results": {"notes": ["Every transition is moved up by 0.65 eV, which makes the least direct gap 1.22 eV, as in HSE06. The band gap in HSE06 is 1.19 eV, and without phonons nothing is absorbed between the two.", "The transition across r²SCAN+rVV10's least direct gap is weak: its Kane energy 2|p|²/m is 0.08 eV, as a mean over polarisations. No transition at that point up to 3.0 eV higher has a mean Kane energy of 1 eV. But absorption is strong just above that gap, so the transition across the least direct gap doesn't describe the edge.", "Some polarisation reaches 1 per μm at 1.22 eV, but from 1.35 to 1.50 eV none does, and only at 1.58 eV do they all. The first polarisation lies along b and the last nearly perpendicular to the bc plane, 90° apart. In between, the strongest absorption falls back to 0.00 per μm, at 1.40 eV.", "Up to 8 eV, the mean ε₂, smoothed by 0.1 eV, has peaks of 9.9 at 1.2 eV, 2.0 at 4.0 eV and 1.4 at 4.8 eV.", "Light of 589 nm lies above the direct gap, so the index there is the real part of a complex one, which we haven't tested and which can change fast with the wavelength. The mean index rises by 0.3546 from 656 to 486 nm, for an Abbe number of 0.5, which doesn't count, since the crystal absorbs at or near those wavelengths.", "The mean indices, the absorption, its onsets and the efficiency are from n and k averaged over the three principal polarisations, whose permittivities are the eigenvalues of the complex tensor. The electronic permittivity is the mean of those eigenvalues in the static limit, and so needn't be the mean index squared. At 589 nm the three polarisations have indices of 0.47, 1.50 and 1.56, and coefficients 4πk/λ of 2.7, 0.63 and 0.34 per μm. The onsets that are given for single polarisations are for linear ones, which needn't be these. Where the polarisations differ much, a real film or powder can be far from their mean, depending on its grains' size and orientation. Strong transitions at lower photon energies push at least one polarisation's ε₁ near or below zero there. Local fields and those transitions' lifetimes would move and weaken that resonance, so the values at this wavelength are only rough.", "Sunlight (AM1.5G) offers 40.3 mA/cm² above the band gap of 1.19 eV, of which a film 500 nm thick on a mirror, with no reflection at its front, absorbs 20.4. With only the radiative loss of a perfect absorber with that gap, a film's efficiency would be 16.6%. That is as uncertain as the absorption near the edge.", "At photon energies where a polarisation has a negative ε₁ and an ε₂ under 0.05, it reflects light and hardly absorbs it, so its k counts as zero in the absorption, the onsets and the efficiency. That holds for a uniform film, and for these smeared lines, which have no far tails. Lines with tails could absorb much of that light, and so could a film of very fine grains, unless all three ε₁ are negative. Counting that k would raise the efficiency from 16.6 to 24.0%. Part of the solar current comes from photon energies at which a polarisation has a negative ε₁, and a flat face would reflect over 90% of its light. Leaving those k out would lower the efficiency from 16.6 to 14.2%.", "The shift exceeds the gap that it corrects, so the strength of the absorption near the edge is uncertain. Where that absorption is strong, the index is uncertain too, even at long wavelengths. In a magnet one shift for all transitions is crude, and those within an ion's own shell, which colour many such crystals, are missing.", "The remaining notes are on the crystal's structure and ground state.", "The crystal's relaxation moved far from the starting structure.", "Where a spin is spread over several atoms, as here, the gap in r²SCAN+rVV10 was typically about half of HSE06's in our tests."]}, "run_times": {"this_property": ["HSE06 single point with band energies (24 atoms, 3×3×3 k-mesh, bands at 9 k-points, spin-polarised): 38 s on 16 vCPUs (AMD EPYC).", "r²SCAN+rVV10 single point with independent-particle optics (24 atoms, 128 k-points, 192 bands, k·p interpolation between the k-points, spin-polarised): 2.9 min on 16 vCPUs (Intel Xeon).", "r²SCAN+rVV10 single point with independent-particle optics (24 atoms, 128 k-points, 1 k-point for the optics, 32 empty bands, spin-polarised): 68 s on 16 vCPUs (Intel Xeon).", "Together these used 74 vCPU-minutes."]}}